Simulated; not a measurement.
{"material": "amorphous SiO₂/largely crystalline HfO₂ with an oxide layer of 75% Be and 25% Y", "family": "dipole layers between amorphous silica and largely crystalline hafnia", "design": {"dopant": "Be", "codopant": "Y", "share": 25}, "added_cations_1e14_per_cm2": {"Be": 5.44, "Y": 1.81}, "method": "Learned potentials made this structure. NEP89 quenched the two films, and PET-MAD relaxed them, and then, with every mass set to 25 u, melted the middle of the stack at 5000 K, held it at 3200 K for 4.5 ps, cooled it to 1400 K in 9 ps and then to 100 K, and relaxed it. r²SCAN at 500 eV (PAW, Γ point, dipole correction) then relaxed it for up to 12 steps, towards 0.12 eV/Å. Atoms tagged 0 stayed where the potentials put them, and those tagged 2 moved as one body. The undoped stacks' and crystalline oxides' values were calculated beforehand in the DFT code, with the same PAW files. A threshold shift is the vacuum step of a blank, which is the same stack with a layer of HfO₂, less this stack's.", "check_against_measurements": "This method missed its check: for six elements, differences between mean shifts were 0.32 V off, where 0.25 was allowed and predicting no change gives 0.44. That supports a large change's direction, and not its size. The other quantities are unchecked. No measured shift was compared for Be. Measured with Y alone, in other stacks: −0.14 V for 0.1 nm of its oxide, and −0.22 V for 0.7 nm (Zheng et al., IEEE Transactions on Electron Devices, 2022).", "limits": "There is no silicon channel, gate metal or fixed charge, and the layer was put at the interface by hand. The potentials have no explicit long-range electrostatics. PET-MAD's energies favour large dipoles more than r²SCAN's do, so it probably exaggerates differences between layers. The slab's free faces can set its gap. The melt's height is fixed by an assumed volume for each oxide, which the added thickness mostly repeats.", "note": "This is one small glass. Its step scatters from glass to glass by 0.6 to 1.2 V, depending on the layer, so only the mean of many is a prediction. A state's shares are as the DFT code divides it among the atoms, and another division would give other shares.", "zero_of_the_shifts": "The blank only adds HfO₂ to HfO₂, which should shift nothing, yet its vacuum step lies 0.26 ± 0.05 V from that of the stack with no layer, for an unknown cause. So the zero of these shifts is unsure by about that much, and those from the blank were mostly more negative than the measured ones. This layer's mean shift is negative from the blank and positive from the stack with no layer, so the calculation doesn't show which way it moves a threshold.", "threshold_shift_of_all_cells_V": {"mean": -0.084, "standard_error": 0.073, "cells": 128, "mean_from_the_stack_with_no_layer": 0.18}, "r2SCAN": {"vacuum_step_hafnia_less_silica_eV": -3.235, "slab_gap_eV": 3.13, "highest_filled_state_shares": {"Si": 0.03, "O": 0.95, "Hf": 0.0, "Be": 0.02, "Y": 0.0}, "lowest_empty_state_shares": {"Si": 0.0, "O": 0.4, "Hf": 0.6, "Be": 0.0, "Y": 0.0}, "threshold_shift_V": 1.608, "largest_force_left_eV_per_angstrom": 0.113, "dopants": {"Be": {"effective_coordination_number": 2.86, "oxygen_bond_angstrom": 1.533, "share_of_its_oxygens_on_Si": 0.76, "share_of_its_oxygens_on_Hf": 0.47}, "Y": {"effective_coordination_number": 5.64, "oxygen_bond_angstrom": 2.331, "share_of_its_oxygens_on_Si": 0.18, "share_of_its_oxygens_on_Hf": 1.0}}, "Si_O_Si_bridges": 39, "oxygens_on_one_Si": 18, "O_O_bonds": 0}, "structure_from_the_learned_potentials": {"cell_angstrom": [10.5, 10.5, 28.0], "elements": "Si Si O O Si O O Si O Si Si Si O O O O Si Si O O O O Si O O O O O Si O Si O O O O O Si O Si O Si O O O O O O O O O Si O Si Si Si Si O Si O O O O O Si Si O O O O O O Si O O O O O O Hf O O O O O Hf O O Hf O Hf O O Hf O O O Hf Hf O Hf Hf O O Hf O O O O Hf Hf O Hf Hf Hf O O O O Hf O O O O O O O Hf O Hf Hf O O Hf O O O O Hf Hf Hf O Hf O O Be O Be Be Be O O O O Be O Y O O Y Be O", "tags": "10011110111001011101001010100101101010011100011111101000111000010011101011221221211222222111112112122221121222212121111222111111212221212121112211111111111111111", "positions_angstrom": [[7.472, 6.622, 15.076], [10.06, 7.42, 6.315], [2.42, 7.739, 7.454], [3.675, 8.014, 9.782], [4.378, 8.891, 10.978], [0.676, 3.324, 9.606], [6.913, 3.654, 10.69], [6.4, 3.985, 6.862], [3.195, 6.536, 16.538], [3.241, 3.776, 12.916], [3.607, 2.22, 15.228], [7.18, 6.887, 6.009], [9.618, 8.591, 7.367], [3.058, 9.566, 16.846], [2.889, 2.609, 8.378], [0.845, 9.541, 10.032], [1.172, 2.694, 11.048], [7.329, 4.845, 9.561], [6.654, 5.325, 5.919], [10.104, 7.488, 10.939], [2.307, 5.9, 5.658], [6.117, 7.909, 5.278], [6.061, 3.709, 12.067], [0.992, 3.598, 6.852], [4.16, 4.357, 9.966], [8.722, 7.001, 5.449], [7.775, 6.96, 12.009], [6.251, 1.048, 8.425], [8.091, 9.01, 7.732], [8.546, 5.426, 14.901], [3.432, 8.661, 8.304], [1.966, 1.302, 10.569], [2.955, 8.664, 14.405], [0.709, 1.144, 8.299], [0.294, 1.003, 14.556], [4.889, 4.062, 7.431], [9.14, 6.264, 11.357], [2.571, 5.163, 8.132], [4.986, 8.916, 5.903], [5.288, 9.954, 10.211], [1.642, 0.276, 9.328], [8.02, 10.492, 13.759], [0.806, 8.001, 5.411], [0.138, 6.085, 7.076], [6.625, 2.439, 6.28], [6.879, 3.376, 13.421], [3.924, 0.67, 14.916], [9.764, 5.338, 12.472], [0.139, 2.322, 12.218], [8.755, 5.445, 10.025], [6.24, 6.741, 12.374], [2.778, 10.134, 8.296], [0.098, 8.96, 11.32], [1.266, 2.675, 8.187], [3.678, 4.028, 8.498], [6.469, 0.862, 6.801], [6.221, 6.01, 9.611], [3.824, 9.585, 15.344], [5.536, 5.338, 11.915], [7.447, 4.266, 8.061], [7.717, 10.283, 6.744], [4.834, 8.659, 7.51], [3.55, 8.438, 5.217], [6.676, 0.147, 9.748], [1.484, 5.181, 6.906], [7.299, 7.582, 7.494], [5.296, 7.923, 11.923], [7.771, 9.523, 9.23], [7.281, 0.793, 11.082], [5.354, 0.035, 5.876], [3.266, 9.521, 11.898], [2.321, 7.546, 5.839], [0.576, 9.062, 15.696], [7.198, 4.463, 19.249], [3.63, 4.406, 22.732], [6.076, 7.901, 22.78], [7.944, 1.059, 19.139], [6.395, 6.149, 20.968], [7.512, 0.901, 21.248], [10.186, 3.654, 14.593], [3.674, 6.146, 20.772], [10.14, 4.441, 18.904], [6.182, 6.496, 14.005], [8.929, 9.648, 20.771], [7.513, 4.4, 21.254], [8.883, 7.901, 22.729], [3.629, 0.902, 22.723], [2.264, 7.898, 21.25], [6.071, 0.896, 22.773], [9.987, 9.803, 14.124], [9.438, 9.882, 11.975], [8.324, 3.011, 17.286], [8.813, 9.682, 18.442], [6.373, 6.315, 16.271], [8.877, 0.903, 22.724], [10.339, 0.568, 18.59], [1.471, 7.816, 16.926], [10.177, 6.149, 22.357], [2.369, 7.753, 18.894], [2.264, 4.4, 21.254], [4.929, 9.647, 22.351], [6.394, 2.651, 20.966], [1.149, 9.65, 20.97], [6.81, 1.657, 17.567], [5.071, 1.571, 18.444], [6.074, 4.396, 22.783], [4.898, 3.275, 15.306], [8.923, 2.654, 20.772], [4.926, 6.147, 22.359], [2.261, 0.901, 21.252], [3.674, 2.657, 20.773], [6.668, 6.069, 18.322], [7.515, 7.898, 21.253], [3.384, 2.588, 18.624], [1.145, 6.148, 20.963], [6.633, 10.047, 17.623], [4.868, 4.865, 17.628], [8.513, 5.889, 17.411], [9.626, 2.488, 18.799], [8.881, 4.406, 22.729], [3.677, 9.646, 20.767], [1.144, 2.649, 20.962], [10.367, 8.284, 18.238], [5.117, 7.428, 18.715], [2.567, 4.398, 19.138], [0.355, 2.753, 17.143], [7.132, 9.908, 15.465], [2.882, 2.246, 16.667], [10.176, 9.648, 22.359], [3.548, 6.118, 18.609], [0.826, 7.897, 22.779], [0.82, 0.901, 22.781], [4.926, 2.649, 22.358], [2.486, 0.947, 19.094], [0.824, 4.397, 22.78], [6.621, 1.455, 15.571], [3.633, 7.9, 22.722], [9.751, 6.397, 18.823], [10.175, 2.65, 22.356], [4.579, 5.478, 15.534], [4.6, 3.04, 12.354], [9.807, 4.38, 16.471], [6.4, 9.648, 20.96], [8.923, 6.151, 20.771], [5.037, 5.469, 10.323], [8.881, 10.287, 16.486], [6.275, 2.665, 14.626], [8.119, 0.187, 12.154], [0.19, 2.396, 13.742], [3.583, 5.108, 13.826], [0.528, 6.038, 16.963], [8.107, 8.094, 15.039], [5.325, 9.055, 15.488], [2.446, 8.993, 13.016], [2.154, 3.827, 11.753], [4.496, 9.605, 18.612], [2.619, 2.747, 14.067], [7.896, 7.744, 19.095], [1.021, 0.729, 16.738], [9.418, 4.72, 13.757], [0.899, 8.883, 12.794]]}, "structure_after_r2SCAN": {"cell_angstrom": [10.5, 10.5, 28.0], "elements": "Si Si O O Si O O Si O Si Si Si O O O O Si Si O O O O Si O O O O O Si O Si O O O O O Si O Si O Si O O O O O O O O O Si O Si Si Si Si O Si O O O O O Si Si O O O O O O Si O O O O O O Hf O O O O O Hf O O Hf O Hf O O Hf O O O Hf Hf O Hf Hf O O Hf O O O O Hf Hf O Hf Hf Hf O O O O Hf O O O O O O O Hf O Hf Hf O O Hf O O O O Hf Hf Hf O Hf O O Be O Be Be Be O O O O Be O Y O O Y Be O", "tags": "10011110111001011101001010100101101010011100011111101000111000010011101011221221211222222111112112122221121222212121111222111111212221212121112211111111111111111", "positions_angstrom": [[7.561, 6.567, 14.943], [10.06, 7.42, 6.315], [2.42, 7.739, 7.454], [3.682, 8.018, 9.779], [4.443, 8.858, 10.958], [0.667, 3.314, 9.597], [7.008, 3.616, 10.632], [6.4, 3.985, 6.862], [3.308, 6.527, 16.393], [3.326, 3.705, 12.794], [3.715, 2.149, 15.076], [7.18, 6.887, 6.009], [9.618, 8.591, 7.367], [3.149, 9.591, 16.755], [2.889, 2.609, 8.378], [0.9, 9.517, 9.996], [1.188, 2.67, 11.014], [7.42, 4.832, 9.549], [6.654, 5.325, 5.919], [10.178, 7.471, 10.862], [2.307, 5.9, 5.658], [6.117, 7.909, 5.278], [6.155, 3.638, 11.998], [0.992, 3.598, 6.852], [4.198, 4.374, 9.948], [8.722, 7.001, 5.449], [7.916, 6.826, 12.002], [6.251, 1.048, 8.425], [8.091, 9.01, 7.732], [8.664, 5.403, 14.758], [3.432, 8.661, 8.304], [1.983, 1.281, 10.556], [2.97, 8.558, 14.415], [0.709, 1.144, 8.299], [0.398, 1.025, 14.504], [4.889, 4.062, 7.431], [9.287, 6.203, 11.289], [2.571, 5.163, 8.132], [4.986, 8.916, 5.903], [5.294, 9.972, 10.205], [1.653, 0.274, 9.304], [8.085, 10.476, 13.678], [0.806, 8.001, 5.411], [0.138, 6.085, 7.076], [6.625, 2.439, 6.28], [6.985, 3.315, 13.341], [4.025, 0.594, 14.766], [9.999, 5.312, 12.381], [0.156, 2.312, 12.183], [8.874, 5.384, 9.971], [6.353, 6.667, 12.256], [2.778, 10.134, 8.296], [0.15, 8.936, 11.27], [1.266, 2.675, 8.187], [3.678, 4.028, 8.498], [6.469, 0.862, 6.801], [6.338, 6.017, 9.672], [3.901, 9.532, 15.254], [5.613, 5.258, 11.89], [7.447, 4.266, 8.061], [7.717, 10.283, 6.744], [4.834, 8.659, 7.51], [3.55, 8.438, 5.217], [6.685, 0.15, 9.737], [1.484, 5.181, 6.906], [7.299, 7.582, 7.494], [5.444, 7.865, 11.79], [7.772, 9.517, 9.232], [7.304, 0.809, 11.061], [5.354, 0.035, 5.876], [3.4, 9.442, 11.982], [2.321, 7.546, 5.839], [0.651, 9.101, 15.6], [7.285, 4.45, 19.088], [3.72, 4.441, 22.57], [6.166, 7.935, 22.618], [8.027, 1.09, 18.991], [6.485, 6.183, 20.806], [7.602, 0.935, 21.086], [10.38, 3.681, 14.518], [3.765, 6.18, 20.61], [10.218, 4.474, 18.75], [6.246, 6.47, 13.904], [9.019, 9.683, 20.609], [7.603, 4.434, 21.092], [8.973, 7.936, 22.567], [3.719, 0.936, 22.561], [2.354, 7.932, 21.088], [6.161, 0.931, 22.611], [10.066, 9.847, 14.046], [9.496, 9.873, 11.902], [8.435, 3.017, 17.117], [8.916, 9.694, 18.285], [6.481, 6.185, 16.139], [8.967, 0.937, 22.562], [10.412, 0.591, 18.463], [1.597, 7.835, 16.753], [10.267, 6.183, 22.195], [2.473, 7.77, 18.748], [2.354, 4.434, 21.092], [5.019, 9.681, 22.189], [6.484, 2.685, 20.804], [1.239, 9.684, 20.808], [6.891, 1.686, 17.428], [5.162, 1.606, 18.315], [6.164, 4.43, 22.621], [4.995, 3.214, 15.183], [9.013, 2.688, 20.61], [5.016, 6.182, 22.197], [2.351, 0.935, 21.09], [3.764, 2.691, 20.611], [6.773, 6.062, 18.167], [7.606, 7.933, 21.091], [3.481, 2.639, 18.451], [1.235, 6.183, 20.8], [6.722, 10.067, 17.503], [4.927, 4.811, 17.506], [8.623, 5.918, 17.274], [9.707, 2.516, 18.646], [8.971, 4.441, 22.567], [3.767, 9.681, 20.605], [1.234, 2.684, 20.8], [10.483, 8.323, 18.088], [5.229, 7.426, 18.562], [2.645, 4.432, 18.996], [0.492, 2.775, 17.058], [7.198, 9.868, 15.359], [2.992, 2.207, 16.514], [10.266, 9.682, 22.197], [3.646, 6.132, 18.445], [0.916, 7.931, 22.617], [0.91, 0.935, 22.619], [5.016, 2.684, 22.196], [2.555, 1.017, 18.941], [0.914, 4.431, 22.618], [6.698, 1.408, 15.457], [3.723, 7.934, 22.56], [9.861, 6.442, 18.664], [10.265, 2.684, 22.194], [4.665, 5.438, 15.384], [4.693, 2.959, 12.259], [9.942, 4.396, 16.357], [6.49, 9.682, 20.798], [9.013, 6.185, 20.609], [5.117, 5.442, 10.299], [8.96, 10.256, 16.343], [6.368, 2.611, 14.522], [8.187, 0.187, 12.086], [0.303, 2.393, 13.691], [3.65, 5.03, 13.721], [0.644, 6.064, 16.832], [8.159, 8.05, 14.978], [5.392, 8.985, 15.419], [2.488, 8.895, 13.005], [2.211, 3.786, 11.67], [4.624, 9.607, 18.462], [2.715, 2.661, 13.929], [7.994, 7.767, 18.943], [1.15, 0.729, 16.661], [9.613, 4.725, 13.664], [0.956, 8.86, 12.74]]}, "run_times": ["melt and quench of 2 cells with the learned potential PET-MAD, 64 runs (161 atoms): 2,073 to 7,025 s each on 4 vCPUs (AMD EPYC, Intel Xeon).", "r²SCAN relaxation, 128 runs (161 atoms): 112 to 794 s each on 16 vCPUs (AMD EPYC, Intel Xeon).", "HSE06 single point, 4 runs (161 atoms): 350 to 705 s each on 16 vCPUs (AMD EPYC, Intel Xeon)."]}